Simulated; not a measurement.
{"formula": "La3ScO6", "space_group": "R-3", "property": "surface energy and band edges", "of": {"face": "(1 1 -2 0)", "termination": "half a plane of La, with O at 0.59 Å beneath it as cut"}, "method": {"name": "r²SCAN on a slab, with HSE06 for the band edges that are marked so", "program": "dft", "known_error": "In our tests on ten faces, ionisation energies were on average 0.4 eV off in HSE06 and 0.8 in r²SCAN, and up to 1.1 and 1.7 too low (MgO), and seven faces' affinities 0.3 and 0.4 eV off on average, and up to 0.9 and 1.2; the surface energy is untested."}, "notes": ["The band edges are the crystal's own, and leave out the face's states in the gap.", "The cut leaves half of one plane on each side, and a face that ends in a whole plane can have very different values.", "The cut breaks 18.2 La–O (2.42 to 2.50 Å) bonds per nm², for the two new faces together.", "The slab is bare and stoichiometric. A learned potential (PET-OMat) chose its cut and starting positions, from which r²SCAN relaxed it, with its middle held. A reconstruction may have been missed.", "The remaining notes are on the crystal's structure and ground state.", "The gap in r²SCAN is typically 20 to 30% too narrow, by our tests."], "caution": "Some of these results are doubtful; see the notes after them.", "values": {"surface_energy_J_per_m2": 1.25, "ionisation_energy_eV": 3.38, "electron_affinity_eV": -1.14, "ionisation_energy_hse06_eV": 3.94, "electron_affinity_hse06_eV": -1.69, "gap_at_face_eV": 2.5, "filled_surface_states_above_valence_top_eV": 0.11, "empty_surface_states_below_conduction_bottom_eV": 1.9, "tensile_surface_stress_averaged_over_directions_N_per_m": 0.4, "outer_atoms_move_out_from_slab_middle_A": {"La": -0.28}}, "structure": {"cell": {"a": 10.007, "c": 11.429}, "sites": [["La", "18f", 0.0406, 0.2668, 0.2045], ["Sc", "3a", 0, 0, 0], ["Sc", "3b", 0, 0, 0.5], ["O", "18f", 0.0272, 0.1815, 0.8865], ["O", "18f", 0.0308, 0.2025, 0.4056]], "relaxed_in": "r²SCAN", "starting_structure": "a calculated one from the Materials Project", "slab": {"atoms": 80, "thickness_A": 20.0, "surface_cell": {"a": 6.92, "b": 9.56, "gamma": 93.8}}}, "ground_state": {"method": "r²SCAN", "program": "dft", "energy_above_hull_meV_per_atom": 44, "magnetic_order": "none"}, "notes_on_the_results": {"notes": ["The lowest of the face's empty states lies only 0.76 eV under the vacuum level, and so may reach well outside the face.", "Another cut of this face, which the learned potential puts about as low or lower, wasn't calculated to the end or failed a check.", "The remaining notes are on the crystal's structure and ground state.", "Learned potentials relaxed some other structures of this formula and put them higher, and DFT didn't calculate them, so one may still be lower."]}, "run_times": {"this_property": ["The learned potential PET-OMat, first guess at the structure, which DFT may not use (20 atoms): 9 s on 4 vCPUs (AMD EPYC).", "The learned potential PET-OMat, screening and relaxations of candidate slabs, 5 runs: from 2.3 min (at most 128 atoms, 1 face) to 8.6 min (at most 128 atoms, 14 faces) on 16 vCPUs (AMD EPYC), summing to 25 min.", "r²SCAN relaxation in a fixed cell (100 atoms, 3 k-points, cell with vacuum, 7 steps): 54 s on 16 vCPUs (AMD EPYC).", "r²SCAN single point (100 atoms, 3 k-points, cell with vacuum): 28 s on 16 vCPUs (AMD EPYC).", "r²SCAN single point (20 atoms, 36 k-points): 12 s on 4 vCPUs (AMD EPYC 9R45).", "r²SCAN relaxation in a fixed cell, 5 runs (cell with vacuum): from 31 s (60 atoms, 6 k-points, 7 steps) to 2.1 min (160 atoms, 3 k-points, 7 steps) on 16 vCPUs, summing to 5.5 min.", "r²SCAN single point, 16 runs: from 16 s (60 atoms, 4 k-points, cell with vacuum) to 5.4 min (80 atoms, 48 k-points, cell with vacuum) on 16 vCPUs (AMD EPYC), summing to 21 min.", "r²SCAN single point, 3 runs (20 atoms): from 15 s to 19 s (both of those: 36 k-points) on 4 vCPUs (AMD EPYC), summing to 52 s.", "r²SCAN single point with band energies, 3 runs (cell with vacuum): from 71 s (80 atoms, 9 k-points, bands at 17 k-points) to 3.0 min (160 atoms, 3 k-points, bands at 11 k-points) on 16 vCPUs (AMD EPYC), summing to 6.0 min.", "r²SCAN single point with band energies (20 atoms, 3×3×3 k-mesh, bands at 1 k-point): 9 s on 4 vCPUs (AMD EPYC).", "HSE06 single point with band energies (20 atoms, 3×3×3 k-mesh, bands at 2 k-points): 73 s on 16 vCPUs (Intel Xeon).", "HSE06 single point, 3 runs (cell with vacuum): from 80 s (60 atoms, 4 k-points) to 2.9 min (100 atoms, 2 k-points) on 16 vCPUs (AMD EPYC), summing to 6.0 min.", "Together these used 18 vCPU-hours.", "These runs were for 6 cuts of its faces together."]}}